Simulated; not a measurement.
{"material": "Ta₂Co on O-terminated diamond(001)", "family": "contacts to diamond", "design": {"semiconductor": "diamond", "face": "(001)", "contact": "Ta2Co", "termination": "O"}, "name": "Ta₂Co on O-terminated diamond(001)", "semiconductor": "diamond", "semiconductor_face": "(001)", "contact": "Ta2Co", "contact_structure": "relaxed from COD 1524529", "contact_space_group": "I4/mcm", "spin": "none, so any magnetic order is left out", "terminating_element": "O", "segregated_element": null, "method": "Periodic cells of alternating semiconductor and contact, each with two interfaces and its own orientation of the contact, which takes the strain. The learned potential PET-MAD chose each cell's endings and arrangement. Our DFT code then relaxed all but the semiconductor's middle in r²SCAN (PAW, 480 eV). A barrier joins r²SCAN's Fermi level to the bulk's HSE06 band edges through the electrostatic potential in that middle, with spin–orbit coupling in the valence edge. It and the interface energy are means of the cell's two interfaces. The interface energy is against the bulk semiconductor and the strained contact, whose strain energy is the learned potential's, at the chemical potentials given, which are in the middle of any range that is left free, and against the pure element for any added atoms. That with no reservoir has each cell at the potentials that favour it least, of those that the two crystals allow. A relaxation has settled once its forces are under 0.12 eV/Å and the next step promises under 0.03 eV, or once they are under 0.35 eV/Å and two steps have gained under 0.03 eV.", "check_against_measurements": {"summary": "This method failed its comparison with measurements on such contacts. Against published hole barriers of 38 contacts on bare or terminated diamond, it was 0.62 eV off (root mean square), and 0.31 eV too high on average. The difference between two contacts or terminations was 0.66 eV off, which ties with the 0.67 eV of predicting none. Compounds and interface energies are unchecked. That comparison came before terminated faces were made to keep their order, and a rerun of most of those cases was no better. The calculated gap is 5.30 eV, against a measured 5.47 (as quoted by Baumann and Nemanich, Journal of Applied Physics 83, 2072, 1998). So these values are this method's, and aren't known to be a real contact's.", "properties": {}}, "notes": ["with one cell, the barrier is that of the arrangement found, and another search could give a different one", "the interface energy includes the added atoms' binding, against their own gas or crystal, so it can be negative", "every interface is clean and at 0 K; the search lets the outer 3 to 4 Å of each crystal mix, which for a reactive metal can take up most or all of the contact, as that may be only 11 Å thick", "the search is short and can miss the lowest arrangement, and the barriers have no image lowering or band bending", "the k-mesh is shifted to leave out the zone's centre, so states at a band's very edge aren't sampled; a negative barrier means that the Fermi level lies in the band, and its size is rough", "VASP supplied the band edges' small steps from the k-mesh to the true extrema, and the spin–orbit shift", "each face has one terminating atom for each of its outer atoms, and the search favoured arrangements that keep that layer on it under the contact"], "electron_barrier_eV": 2.99, "hole_barrier_eV": 2.3, "hse06_band_gap_eV": 5.3, "interface_energy_J_per_m2": -3.55, "interface_energy_with_no_reservoir_J_per_m2": -3.55, "values_are": "means over the cells", "cells_without_a_result": 0, "barrier_standard_error_eV": 0.52, "barrier_standard_error_is": "from the 0.52 eV by which such a contact's cells usually scatter", "chemical_potentials_against_the_elements_eV": {"C": 0.0, "Ta": -0.14, "Co": -0.28}, "cells": [{"contact_face": "(101)", "contact_strains_percent": [4.8, 1.4], "area_angstrom2": 50.7, "formula": "C144Co14O16Ta28", "electron_barrier_eV": 2.99, "hole_barrier_eV": 2.3, "interface_energy_J_per_m2": -3.55, "k_mesh": [6, 4, 1], "largest_force_eV_per_angstrom": 0.249, "relaxation_settled": true, "thickest_mixed_layer_angstrom": 0.0, "contact_atoms": 42, "contact_atoms_over_3.6_angstrom_from_the_semiconductors": 30, "structure_from_the_learned_potential": {"lattice_angstrom": [[-5.035, 0.0, 0.0], [-2.518, -10.071, 0.0], [1.528, -1.808, 31.658]], "species": ["Ta", "Ta", "Co", "Co", "Ta", "Ta", "Ta", "Ta", "Co", "Co", "Ta", "Ta", "O", "O", "O", "O", "O", "O", "O", "O", "C", "C", "C", "C", "C", "C", "C", "C", "C", "C", "C", "C", "C", "C", "C", "C", "C", "C", "C", "C", "C", "C", "C", "C", "C", "C", "C", "C", "C", "C", "C", "C", "C", "C", "C", "C", "C", "C", "C", "C", "C", "C", "C", "C", "C", "C", "C", "C", "C", "C", "C", "C", "C", "C", "C", "C", "C", "C", "C", "C", "C", "C", "C", "C", "C", "C", "C", "C", "C", "C", "C", "C", "C", "C", "C", "C", "C", "C", "C", "C", "C", "C", "C", "C", "C", "C", "C", "C", "C", "C", "C", "C", "C", "C", "C", "C", "C", "C", "C", "C", "C", "C", "C", "C", "C", "C", "C", "C", "C", "C", "C", "C", "C", "C", "C", "C", "C", "C", "C", "C", "C", "C", "C", "C", "C", "C", "C", "C", "C", "C", "C", "C", "C", "C", "C", "C", "C", "C", "C", "C", "C", "C", "C", "C", "O", "O", "O", "O", "O", "O", "O", "O", "Ta", "Ta", "Co", "Co", "Ta", "Ta", "Ta", "Ta", "Co", "Co", "Ta", "Ta", "Ta", "Ta", "Co", "Co", "Ta", "Ta", "Ta", "Ta", "Co", "Co", "Ta", "Ta", "Ta", "Ta", "Co", "Co", "Ta", "Ta"], "cartesian_positions_angstrom": [[-4.582, -9.885, -11.978], [-3.408, -4.838, -11.885], [-1.972, -2.466, -11.526], [-3.336, -7.526, -11.518], [-5.865, -6.715, -11.465], [-4.479, -1.791, -11.462], [-7.079, -9.138, -10.125], [-5.964, -4.263, -10.049], [-4.725, -8.676, -9.748], [-3.521, -3.344, -9.742], [-1.514, -1.221, -9.422], [-3.63, -6.292, -9.318], [-2.291, -7.586, -8.475], [-5.254, -2.558, -8.483], [-2.33, -4.974, -8.443], [-5.196, -10.011, -8.432], [-0.115, -0.032, -8.357], [-4.914, -5.022, -8.331], [-2.661, -2.412, -8.27], [-4.794, -7.504, -8.238], [-2.014, -7.568, -7.105], [-5.497, -2.518, -7.091], [-2.015, -5.027, -7.076], [-2.99, 0.0, -7.076], [-4.649, -0.021, -7.059], [-5.431, -5.029, -7.034], [-5.421, -7.542, -7.016], [-2.138, -2.505, -7.007], [-2.42, -6.297, -6.284], [-2.443, -8.814, -6.253], [-5.102, -3.764, -6.251], [-5.124, -8.816, -6.24], [-5.044, -1.261, -6.249], [-2.431, -3.779, -6.239], [-5.103, -6.289, -6.216], [-2.524, -1.249, -6.228], [-3.767, -6.299, -5.427], [-3.786, -8.804, -5.423], [-3.769, -3.79, -5.413], [-3.778, -1.321, -5.339], [-1.264, -1.186, -5.339], [-6.298, -8.821, -5.273], [-6.291, -6.29, -5.267], [-1.249, -3.761, -5.269], [-3.772, -5.045, -4.495], [-3.77, -7.549, -4.5], [-3.775, -2.54, -4.464], [-3.767, -10.042, -4.463], [-3.786, -0.019, -4.434], [-1.26, -2.491, -4.434], [-6.301, -7.558, -4.412], [-6.296, -5.022, -4.407], [-5.036, -10.071, -3.561], [-5.036, -7.553, -3.561], [-5.036, -5.036, -3.561], [-2.518, -10.071, -3.561], [-2.518, -7.553, -3.561], [-2.518, -5.036, -3.561], [-2.518, -2.518, -3.561], [-5.036, -2.518, -3.561], [-5.036, -8.812, -2.67], [-5.036, -6.294, -2.67], [-5.036, -3.777, -2.67], [-2.518, -8.812, -2.67], [-2.518, -6.294, -2.67], [-2.518, -3.777, -2.67], [-2.518, -1.259, -2.67], [-5.036, -1.259, -2.67], [-1.259, -1.259, -1.78], [-3.777, -8.812, -1.78], [-3.777, -6.294, -1.78], [-3.777, -1.259, -1.78], [-6.294, -8.812, -1.78], [-6.294, -6.294, -1.78], [-1.259, -3.777, -1.78], [-3.777, -3.777, -1.78], [-3.777, -10.071, -0.89], [-3.777, -7.553, -0.89], [-3.777, -5.036, -0.89], [-3.777, 0.0, -0.89], [-6.294, -7.553, -0.89], [-6.294, -5.036, -0.89], [-1.259, -2.518, -0.89], [-3.777, -2.518, -0.89], [-5.036, -2.518, 0.0], [-2.518, -10.071, 0.0], [-2.518, -7.553, 0.0], [-2.518, -2.518, 0.0], [-5.036, -10.071, 0.0], [-5.036, -7.553, 0.0], [-5.036, -5.036, 0.0], [-2.518, -5.036, 0.0], [-5.036, -1.259, 0.89], [-2.518, -8.812, 0.89], [-2.518, -6.294, 0.89], [-2.518, -1.259, 0.89], [-5.036, -8.812, 0.89], [-5.036, -6.294, 0.89], [-5.036, -3.777, 0.89], [-2.518, -3.777, 0.89], [-3.777, -3.777, 1.78], [-3.777, -1.259, 1.78], [-6.294, -8.812, 1.78], [-1.259, -3.777, 1.78], [-1.259, -1.259, 1.78], [-3.777, -8.812, 1.78], [-3.777, -6.294, 1.78], [-6.294, -6.294, 1.78], [-3.777, -2.518, 2.67], [-6.294, -10.071, 2.67], [-6.294, -7.553, 2.67], [-1.259, -2.518, 2.67], [-3.777, -10.071, 2.67], [-3.777, -7.553, 2.67], [-3.777, -5.036, 2.67], [-1.259, -5.036, 2.67], [-2.518, -5.036, 3.561], [-2.518, -2.518, 3.561], [-5.036, -10.071, 3.561], [-5.036, -5.036, 3.561], [-5.036, -2.518, 3.561], [-2.518, -10.071, 3.561], [-2.518, -7.553, 3.561], [-5.036, -7.553, 3.561], [-5.044, -8.814, 4.44], [-2.512, -6.296, 4.453], [-2.505, -3.779, 4.451], [-5.04, -6.296, 4.445], [-2.531, -8.813, 4.454], [-2.505, -1.258, 4.45], [-5.044, -1.253, 4.452], [-5.044, -3.776, 4.449], [-3.771, -1.254, 5.292], [-3.774, -3.778, 5.289], [-6.295, -8.794, 5.318], [-3.788, -6.309, 5.321], [-6.28, -6.269, 5.354], [-3.807, -8.834, 5.35], [-1.247, -3.771, 5.393], [-1.261, -1.259, 5.395], [-3.765, -2.518, 6.144], [-3.766, -5.037, 6.161], [-6.306, -10.063, 6.161], [-6.3, -7.488, 6.225], [-3.805, -7.62, 6.223], [-6.271, -5.029, 6.316], [-1.245, -2.513, 6.318], [-1.282, 0.001, 6.318], [-2.541, -7.565, 7.076], [-7.5, -10.072, 7.098], [-2.567, -5.052, 7.089], [-2.585, -2.509, 7.119], [-4.932, -2.517, 7.135], [-5.06, -7.55, 7.175], [-4.918, -5.032, 7.181], [-5.157, -10.061, 7.189], [-2.839, -3.785, 7.887], [-7.222, -8.807, 7.905], [-4.66, -1.248, 7.914], [-2.882, -6.336, 7.909], [-4.573, -6.304, 7.982], [-4.496, -3.752, 7.979], [-3.032, -1.271, 7.984], [-5.574, -8.776, 7.998], [-2.8, -8.823, 9.149], [-2.249, -3.822, 9.15], [-5.256, -1.279, 9.175], [-2.355, -6.365, 9.178], [-4.807, -6.19, 9.343], [-2.762, -1.332, 9.355], [-5.315, -8.724, 9.39], [-4.611, -3.661, 9.4], [-1.487, 0.003, 10.218], [-3.303, -5.069, 10.363], [-5.894, -4.181, 10.646], [-6.692, -9.206, 10.707], [-4.236, -1.999, 10.9], [-5.625, -7.024, 11.03], [-1.828, -2.696, 12.318], [-3.218, -7.694, 12.358], [-0.512, -0.374, 12.407], [-1.944, -5.444, 12.447], [-5.536, -9.706, 12.848], [-4.461, -4.673, 12.912], [-4.306, -2.046, 14.04], [-5.599, -7.109, 14.097], [-3.094, -6.382, 14.428], [-1.786, -1.351, 14.378], [-1.808, -4.092, 14.757], [-3.023, -9.116, 14.752], [-4.369, -4.688, 15.944], [-5.598, -9.722, 15.939], [-4.34, -7.373, 16.303], [-3.071, -2.339, 16.259], [-1.825, -6.671, 16.654], [-0.55, -1.628, 16.612], [-1.746, -4.059, 17.781], [-3.035, -9.113, 17.785], [-5.622, -8.364, 18.166], [-4.301, -3.339, 18.144], [-4.329, -6.022, 18.498], [-3.017, -0.993, 18.464]]}, "structure_relaxed_in_r2scan": {"lattice_angstrom": [[-5.035, 0.0, 0.0], [-2.518, -10.071, 0.0], [1.473, -1.921, 31.636]], "species": ["Ta", "Ta", "Co", "Co", "Ta", "Ta", "Ta", "Ta", "Co", "Co", "Ta", "Ta", "O", "O", "O", "O", "O", "O", "O", "O", "C", "C", "C", "C", "C", "C", "C", "C", "C", "C", "C", "C", "C", "C", "C", "C", "C", "C", "C", "C", "C", "C", "C", "C", "C", "C", "C", "C", "C", "C", "C", "C", "C", "C", "C", "C", "C", "C", "C", "C", "C", "C", "C", "C", "C", "C", "C", "C", "C", "C", "C", "C", "C", "C", "C", "C", "C", "C", "C", "C", "C", "C", "C", "C", "C", "C", "C", "C", "C", "C", "C", "C", "C", "C", "C", "C", "C", "C", "C", "C", "C", "C", "C", "C", "C", "C", "C", "C", "C", "C", "C", "C", "C", "C", "C", "C", "C", "C", "C", "C", "C", "C", "C", "C", "C", "C", "C", "C", "C", "C", "C", "C", "C", "C", "C", "C", "C", "C", "C", "C", "C", "C", "C", "C", "C", "C", "C", "C", "C", "C", "C", "C", "C", "C", "C", "C", "C", "C", "C", "C", "C", "C", "C", "C", "O", "O", "O", "O", "O", "O", "O", "O", "Ta", "Ta", "Co", "Co", "Ta", "Ta", "Ta", "Ta", "Co", "Co", "Ta", "Ta", "Ta", "Ta", "Co", "Co", "Ta", "Ta", "Ta", "Ta", "Co", "Co", "Ta", "Ta", "Ta", "Ta", "Co", "Co", "Ta", "Ta"], "cartesian_positions_angstrom": [[-4.597, -9.87, -11.984], [-3.425, -4.845, -11.85], [-2.054, -2.473, -11.533], [-3.376, -7.548, -11.503], [-5.9, -6.764, -11.409], [-4.538, -1.842, -11.466], [-7.079, -9.241, -10.223], [-5.993, -4.288, -10.048], [-4.632, -8.717, -9.652], [-3.6, -3.358, -9.7], [-1.529, -1.246, -9.484], [-3.637, -6.272, -9.337], [-2.331, -7.581, -8.458], [-5.252, -2.577, -8.477], [-2.323, -4.986, -8.432], [-5.186, -10.032, -8.421], [-0.117, -0.026, -8.366], [-4.902, -4.995, -8.318], [-2.633, -2.456, -8.282], [-4.862, -7.465, -8.271], [-2.03, -7.568, -7.112], [-5.494, -2.527, -7.095], [-2.016, -5.028, -7.076], [-2.989, -0.003, -7.083], [-4.659, -0.02, -7.075], [-5.431, -5.04, -7.029], [-5.43, -7.543, -7.032], [-2.136, -2.512, -7.018], [-2.417, -6.3, -6.28], [-2.444, -8.817, -6.261], [-5.109, -3.774, -6.243], [-5.12, -8.818, -6.244], [-5.05, -1.266, -6.258], [-2.436, -3.782, -6.237], [-5.101, -6.296, -6.209], [-2.529, -1.255, -6.232], [-3.761, -6.294, -5.427], [-3.78, -8.805, -5.427], [-3.774, -3.787, -5.419], [-3.787, -1.326, -5.342], [-1.264, -1.186, -5.339], [-6.303, -8.823, -5.274], [-6.293, -6.295, -5.261], [-1.257, -3.767, -5.263], [-3.772, -5.039, -4.499], [-3.772, -7.55, -4.503], [-3.776, -2.544, -4.464], [-3.772, -10.042, -4.464], [-3.783, -0.023, -4.437], [-1.26, -2.493, -4.434], [-6.297, -7.56, -4.411], [-6.295, -5.031, -4.407], [-5.036, -10.071, -3.561], [-5.036, -7.553, -3.561], [-5.036, -5.036, -3.561], [-2.518, -10.071, -3.561], [-2.518, -7.553, -3.561], [-2.518, -5.036, -3.561], [-2.518, -2.518, -3.561], [-5.036, -2.518, -3.561], [-5.036, -8.812, -2.67], [-5.036, -6.294, -2.67], [-5.036, -3.777, -2.67], [-2.518, -8.812, -2.67], [-2.518, -6.294, -2.67], [-2.518, -3.777, -2.67], [-2.518, -1.259, -2.67], [-5.036, -1.259, -2.67], [-1.259, -1.259, -1.78], [-3.777, -8.812, -1.78], [-3.777, -6.294, -1.78], [-3.777, -1.259, -1.78], [-6.294, -8.812, -1.78], [-6.294, -6.294, -1.78], [-1.259, -3.777, -1.78], [-3.777, -3.777, -1.78], [-3.777, -10.071, -0.89], [-3.777, -7.553, -0.89], [-3.777, -5.036, -0.89], [-3.777, 0.0, -0.89], [-6.294, -7.553, -0.89], [-6.294, -5.036, -0.89], [-1.259, -2.518, -0.89], [-3.777, -2.518, -0.89], [-5.036, -2.518, 0.0], [-2.518, -10.071, 0.0], [-2.518, -7.553, 0.0], [-2.518, -2.518, 0.0], [-5.036, -10.071, 0.0], [-5.036, -7.553, 0.0], [-5.036, -5.036, 0.0], [-2.518, -5.036, 0.0], [-5.036, -1.259, 0.89], [-2.518, -8.812, 0.89], [-2.518, -6.294, 0.89], [-2.518, -1.259, 0.89], [-5.036, -8.812, 0.89], [-5.036, -6.294, 0.89], [-5.036, -3.777, 0.89], [-2.518, -3.777, 0.89], [-3.777, -3.777, 1.78], [-3.777, -1.259, 1.78], [-6.294, -8.812, 1.78], [-1.259, -3.777, 1.78], [-1.259, -1.259, 1.78], [-3.777, -8.812, 1.78], [-3.777, -6.294, 1.78], [-6.294, -6.294, 1.78], [-3.777, -2.518, 2.67], [-6.294, -10.071, 2.67], [-6.294, -7.553, 2.67], [-1.259, -2.518, 2.67], [-3.777, -10.071, 2.67], [-3.777, -7.553, 2.67], [-3.777, -5.036, 2.67], [-1.259, -5.036, 2.67], [-2.518, -5.036, 3.561], [-2.518, -2.518, 3.561], [-5.036, -10.071, 3.561], [-5.036, -5.036, 3.561], [-5.036, -2.518, 3.561], [-2.518, -10.071, 3.561], [-2.518, -7.553, 3.561], [-5.036, -7.553, 3.561], [-5.035, -8.814, 4.444], [-2.514, -6.293, 4.453], [-2.506, -3.778, 4.454], [-5.039, -6.294, 4.445], [-2.525, -8.813, 4.453], [-2.509, -1.261, 4.453], [-5.042, -1.254, 4.455], [-5.038, -3.775, 4.454], [-3.772, -1.253, 5.303], [-3.772, -3.782, 5.302], [-6.289, -8.795, 5.32], [-3.79, -6.315, 5.321], [-6.281, -6.272, 5.353], [-3.796, -8.832, 5.354], [-1.247, -3.77, 5.394], [-1.261, -1.254, 5.394], [-3.764, -2.518, 6.155], [-3.765, -5.047, 6.162], [-6.299, -10.061, 6.166], [-6.297, -7.492, 6.222], [-3.802, -7.617, 6.23], [-6.27, -5.031, 6.306], [-1.249, -2.51, 6.316], [-1.278, 0.002, 6.314], [-2.534, -7.56, 7.078], [-7.501, -10.075, 7.099], [-2.56, -5.049, 7.089], [-2.576, -2.51, 7.127], [-4.943, -2.521, 7.144], [-5.062, -7.546, 7.187], [-4.924, -5.026, 7.184], [-5.141, -10.066, 7.193], [-2.83, -3.79, 7.898], [-7.234, -8.808, 7.906], [-4.651, -1.252, 7.929], [-2.873, -6.335, 7.916], [-4.558, -6.294, 7.993], [-4.483, -3.75, 7.99], [-3.022, -1.274, 7.991], [-5.578, -8.779, 7.992], [-2.828, -8.817, 9.136], [-2.228, -3.831, 9.134], [-5.196, -1.235, 9.206], [-2.338, -6.377, 9.171], [-4.813, -6.163, 9.354], [-2.744, -1.337, 9.35], [-5.343, -8.722, 9.388], [-4.598, -3.658, 9.394], [-1.532, 0.003, 10.27], [-3.253, -5.077, 10.405], [-5.835, -4.326, 10.579], [-6.695, -9.374, 10.594], [-4.269, -2.095, 10.929], [-5.588, -7.167, 11.009], [-1.881, -2.789, 12.269], [-3.179, -7.796, 12.308], [-0.529, -0.425, 12.409], [-1.915, -5.504, 12.433], [-5.566, -9.81, 12.831], [-4.472, -4.754, 12.885], [-4.342, -2.147, 14.024], [-5.609, -7.196, 14.051], [-3.112, -6.473, 14.4], [-1.81, -1.429, 14.37], [-1.819, -4.156, 14.727], [-3.03, -9.181, 14.737], [-4.394, -4.809, 15.937], [-5.622, -9.824, 15.929], [-4.365, -7.486, 16.283], [-3.102, -2.444, 16.247], [-1.864, -6.797, 16.618], [-0.585, -1.735, 16.59], [-1.832, -4.181, 17.743], [-3.117, -9.206, 17.791], [-5.676, -8.488, 18.151], [-4.384, -3.444, 18.113], [-4.394, -6.162, 18.499], [-3.085, -1.09, 18.448]]}}], "run_times": ["structure search with the learned potential PET-MAD, 2 runs (202 to 210 atoms): 1,033 to 1,594 s each on 16 vCPUs (AMD EPYC, Intel Xeon).", "r²SCAN relaxation in our DFT code (202 atoms): 798 s on 16 vCPUs (Intel Xeon).", "r²SCAN single point in our DFT code (202 atoms): 1,109 s on 16 vCPUs (AMD EPYC)."]}